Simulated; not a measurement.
{"formula": "RuAs", "space_group": "Pnma", "property": "vacancy", "of": {"defect": "Ru vacancy", "charge": 0}, "method": {"name": "r²SCAN supercell, relaxed in a fixed cell", "program": "dft", "known_error": "In 25 pure metals the vacancy's energy was 0.3 eV from the measured one on average and up to 1.1 eV off; no alloy or metallic compound was checked, and of magnetic compounds only two oxides, whose O vacancies were 0.3 and 0.9 eV too high."}, "notes": ["It is in an antiferromagnetic supercell of 64 atoms that repeats every 10.9 Å.", "The remaining notes are on the crystal's structure and ground state.", "r²SCAN can give a metal moments that are too large, or that the real one lacks, and can choose the wrong order."], "caution": "Some of these results are doubtful; see the notes after them.", "values": {"formation_energy_with_its_atom_put_in_its_element_eV": 0.26, "the_same_with_no_atom_moved_eV": 0.63, "element_as": "hcp Ru (space group P6_3/mmc)", "change_of_net_moment_muB": 0.8}, "structure": {"cell": {"a": 5.735, "b": 3.345, "c": 6.346}, "sites": [["Ru", "4c", 0.0028, 0.25, 0.2044], ["As", "4c", 0.3037, 0.25, 0.9304]], "relaxed_in": "r²SCAN", "starting_structure": "a calculated one from the Materials Project"}, "ground_state": {"method": "r²SCAN", "program": "dft", "energy_above_hull_meV_per_atom": 32, "magnetic_order": "antiferromagnetic"}, "notes_on_the_results": {"notes": ["Relaxing moves the nearest atoms: 6 As by between 0.13 Å inwards and 0.07 Å outwards; 2 Ru by 0.08 Å inwards on average.", "A learned potential (PET-OMat) gave DFT its first guess. It finds the crystal itself ready to distort, which may be its own error, so it didn't look for other minima, and one may be lower.", "The crystal lies above a mixture that has elemental Ru, so Ru's chemical potential in it may be above the element's, which would raise the energy by as much.", "The remaining notes are on the crystal's structure and ground state.", "The ground state leaves out spin–orbit coupling, which is strong on Ru, and can change or remove the moments, and with them the order and any gap."]}, "run_times": {"this_property": ["The learned potential PET-OMat, relaxations of a supercell with a vacancy (63 atoms, 1 defect position): 44 s on 16 vCPUs (Intel Xeon).", "r²SCAN relaxation in a fixed cell, 2 runs (16 k-points, spin-polarised): 2.5 min (63 atoms, 6 steps) and 3.2 min (64 atoms, 5 steps) on 16 vCPUs (Intel Xeon).", "r²SCAN single point, 3 runs (spin-polarised): from 41 s (8 atoms, 1,536 k-points) to 4.9 min (63 atoms, 192 k-points) on 16 vCPUs, summing to 6.3 min.", "r²SCAN single point (8 atoms, 128 k-points, spin-polarised): 11 s on 4 vCPUs (Intel Xeon).", "Together these used 3.4 vCPU-hours.", "Its runs, timed or not, include those on the perfect crystal, but not any shared ones behind its element's energy."]}}